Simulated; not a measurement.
{"formula": "CrTe2", "space_group": "P-3m1", "property": "band gap", "method": {"name": "HSE06, without phonons or spin–orbit coupling", "program": "dft", "known_error": "In our tests HSE06 left no gap in two magnets that are measured to have one of about 1 eV or more."}, "notes": ["The calculation keeps the crystal's symmetry, so it could miss a gap that needs orbitals or charges to order, or atoms to pair.", "The remaining notes are on the crystal's structure and ground state.", "r²SCAN+rVV10 can give a metal moments that are too large, or that the real one lacks, and can choose the wrong order.", "r²SCAN's large moments on Cr made several metals' volumes over 5% too large in our tests."], "caution": "The crystal's structure or ground state is in some doubt; see the notes after the results.", "values": {"band_gap_eV": 0.0}, "structure": {"cell": {"a": 3.837, "c": 6.116}, "sites": [["Cr", "1a", 0, 0, 0], ["Te", "2d", "1/3", "2/3", 0.2517]], "relaxed_in": "r²SCAN+rVV10", "starting_structure": "a calculated one from the Materials Project"}, "ground_state": {"method": "r²SCAN+rVV10", "program": "dft", "energy_above_hull_meV_per_atom": 18, "band_gap_eV": 0.0, "band_gap_with_spin_orbit_eV": 0.0, "magnetic_order": "ferromagnetic", "kind_of_order_is_decided_in_this_method": false}, "notes_on_the_results": {"notes": ["Neither spin has a gap at the Fermi level in HSE06.", "The remaining notes are on the crystal's structure and ground state.", "The magnetic order is undecided, since the lowest states are too close to rank with confidence."]}, "run_times": {"this_property": ["HSE06 single point with band energies, 2 runs (3 atoms, 240 k-points, bands at 5 k-points, spin-polarised): 66 s to 2.5 min each on 16 vCPUs.", "PBEsol+U single point, 6 runs (3 atoms, 36 k-points, spin-polarised): 3 to 5 s each on 4 vCPUs, summing to 22 s.", "PBEsol+U search for the lowest filling of the orbitals (3 atoms, 36 k-points, spin-polarised, light settings): 19 s on 4 vCPUs (Intel Xeon Platinum 8488C).", "Together these used 61 vCPU-minutes."]}}